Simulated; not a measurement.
{"formula": "Gd2GeO5", "space_group": "Pnma", "property": "Bader charges", "method": {"name": "r²SCAN, with Bader's analysis of the density", "program": "our DFT code", "known_error": "In our tests on over 100 crystals, our DFT code's and VASP's mean charges of an element differed by 0.01 e in the median, and by about 0.3 e at most, in perchlorates, where our DFT code's match a calculation with all the electrons."}, "notes": ["Sites are numbered by element in the order of the structure's list, and are given only where an element's atoms differ by 0.05 e or more.", "A Bader charge is not an oxidation state: in a salt it's usually smaller, and in an alloy it also counts how the atoms share the space.", "Our own script averages the atoms' charges, and gives any maximum of the density on a bond between two like atoms of a non-metal or metalloid to those atoms.", "The remaining notes are on the crystal's structure and ground state.", "The gap in r²SCAN is typically 20 to 30% too narrow, by our tests.", "r²SCAN can choose the wrong magnetic order, or give one to a crystal that really has none."], "caution": "The crystal's structure or ground state is in some doubt; see the notes after the results.", "values": {"mean_charges_e": {"Gd": 2.19, "Ge": 2.47, "O": -1.37}, "charges_of_unlike_sites_e": {"O1": -1.36, "O2": -1.35, "O3": -1.35, "O4": -1.36, "O5": -1.42}, "mean_basin_volumes_Å3": {"Gd": 14.5, "Ge": 7.4, "O": 14.5}}, "structure": {"cell": {"a": 10.435, "b": 3.758, "c": 11.086}, "sites": [["Gd", "4c", 0.1028, 0.25, 0.2181], ["Gd", "4c", 0.1368, 0.25, 0.5555], ["Ge", "4c", 0.1816, 0.25, 0.8754], ["O", "4c", 0.0186, 0.25, 0.841], ["O", "4c", 0.2232, 0.25, 0.033], ["O", "4c", 0.2652, 0.25, 0.7313], ["O", "4c", 0.268, 0.25, 0.3779], ["O", "4c", 0.4905, 0.25, 0.104]], "relaxed_in": "r²SCAN", "starting_structure": "a guess, made by putting other elements into another crystal's structure, and relaxing or resizing it with learned potentials"}, "ground_state": {"method": "r²SCAN", "program": "our DFT code", "energy_above_hull_meV_per_atom": 7, "magnetic_order": "ferrimagnetic", "kind_of_order_is_decided_in_this_method": false}, "notes_on_the_results": {"notes": ["The remaining notes are on the crystal's structure and ground state.", "The crystal lies 7 meV per atom above another structure of this formula, one from the Materials Project in space group P2_1/c.", "The magnetic order is undecided, since the lowest states are too close to rank with confidence.", "The gap depends on the order: in r²SCAN and on the same k-points, another state, with opposed spins and no net moment, has a gap that is 0.06 eV wider."]}, "run_times": {"this_property": ["Our DFT code, r²SCAN single point with Bader charges (32 atoms, 96 k-points, spin-polarised): 3.0 min on 16 vCPUs (AMD EPYC)."]}}